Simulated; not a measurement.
{"formula": "Sr4Ca3Mg", "space_group": "P4/mmm", "property": "surface energy and work function", "of": {"face": "(1 0 1)", "terminations": ["Ca, with Sr at 0.41 Å and Mg at 0.95 Å beneath it as cut", "Sr, with Ca at 0.40 Å and Sr at 0.80 Å beneath it as cut"]}, "method": {"name": "r²SCAN on a slab", "program": "dft", "known_error": "In our r²SCAN tests, work functions were 0.2 eV too low on average and up to 0.7 (37 faces of 16 crystals), and five elements' mean surface energies within 21% of measurement; compounds' are untested."}, "notes": ["The surface stress is rough: in our test on one face of a metal, it went from 0.8 to 1.9 N/m with the mesh and the thickness.", "The cut breaks 13.2 Sr–Ca (4.11 to 4.12 Å), 4.4 Sr–Mg (3.62 Å), 4.4 Sr–Sr (4.19 Å) and 3.3 Ca–Ca (4.19 Å) bonds per nm², for the two new faces together.", "The slab's two sides differ, so its energy and stress are their means, and any pair of numbers is in the order of the terminations.", "The slab is bare and stoichiometric. A learned potential (PET-OMat) chose its cut and starting positions, from which r²SCAN relaxed it, with its middle held. A reconstruction may have been missed, and no other thickness was tried."], "values": {"mean_surface_energy_J_per_m2": 0.51, "work_function_eV": [2.79, 2.71], "mean_tensile_surface_stress_averaged_over_directions_N_per_m": 0.3, "outer_atoms_move_out_from_slab_middle_A": [{"Ca": -0.25}, {"Sr": -0.07}]}, "structure": {"cell": {"a": 4.19, "c": 21.239}, "sites": [["Sr", "2g", 0, 0, 0.1338], ["Sr", "2g", 0, 0, 0.4023], ["Ca", "1c", 0.5, 0.5, 0], ["Ca", "2h", 0.5, 0.5, 0.2677], ["Mg", "1d", 0.5, 0.5, 0.5]], "relaxed_in": "r²SCAN", "starting_structure": "a calculated one from the Alexandria database", "slab": {"atoms": 24, "thickness_A": 12.3, "surface_cell": {"a": 4.19, "b": 21.65, "gamma": 90.0}}}, "ground_state": {"method": "r²SCAN", "program": "dft", "energy_above_hull_meV_per_atom": 38, "magnetic_order": "none"}, "notes_on_the_results": {"notes": ["Another cut of this face gives 0.52 J/m², as the mean of its two sides.", "Another cut of this face gives 0.51 J/m²."]}, "run_times": {"this_property": ["The learned potential PET-OMat, first guess at the structure, which DFT may not use (8 atoms): 14 s on 4 vCPUs (AMD EPYC).", "The learned potential PET-OMat, screening and relaxations of candidate slabs, 3 runs (at most 112 atoms): from 32 s (1 face) to 3.9 min (15 faces) on 16 vCPUs, summing to 5.5 min.", "r²SCAN relaxation in a fixed cell, 9 runs (cell with vacuum): from 16 s (8 atoms, 81 k-points, 3 steps) to 3.1 min (24 atoms, 18 k-points, 6 steps) on 16 vCPUs (Intel Xeon), summing to 18 min.", "r²SCAN single point, 2 runs (8 atoms, 169 k-points, cell with vacuum): 33 to 34 s each on 4 vCPUs (Intel Xeon).", "r²SCAN single point, 11 runs: from 12 s (8 atoms, 676 k-points) to 3.3 min (48 atoms, 26 k-points, cell with vacuum) on 16 vCPUs, summing to 12 min.", "Together these used 9.7 vCPU-hours.", "These runs were for 9 cuts of its faces together."]}}